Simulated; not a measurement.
{"formula": "V2O4(SO4)", "space_group": "Pnma", "property": "band gap", "method": {"name": "HSE06, without phonons or spin–orbit coupling, but for the values that name the coupling", "program": "dft", "known_error": "In our tests on 25 oxides of early transition metals to which it gave 2 to 4 eV, HSE06 missed the measured gap, mostly an edge of absorption, by 0.4 eV on average, and was usually too wide."}, "caution": "The crystal's structure or ground state is in some doubt; see the notes after the results.", "values": {"band_gap_eV": 2.45, "gap_type": "direct", "valence_top_at": "Γ", "conduction_bottom_at": "Γ", "least_direct_gap_eV": 2.45, "band_gap_with_spin_orbit_eV": 2.45}, "structure": {"cell": {"a": 5.312, "b": 12.616, "c": 8.699}, "sites": [["V", "8d", 0.1661, 0.0442, 0.1196], ["S", "4c", 0.454, 0.25, 0.003], ["O", "4c", 0.0921, 0.25, 0.3549], ["O", "4c", 0.5824, 0.25, 0.8599], ["O", "8d", 0.0687, 0.5358, 0.7322], ["O", "8d", 0.2371, 0.6564, 0.5023], ["O", "8d", 0.1753, 0.5634, 0.0186]], "relaxed_in": "r²SCAN+rVV10", "starting_structure": "a calculated one from the Alexandria database"}, "ground_state": {"method": "r²SCAN+rVV10", "program": "dft", "energy_above_hull_meV_per_atom": 84, "band_gap_eV": 1.38, "magnetic_order": "none"}, "notes_on_the_results": {"notes": ["Spin–orbit coupling doesn't change the gap in r²SCAN on this structure, and so is taken not to change HSE06's.", "The remaining notes are on the crystal's structure and ground state.", "The crystal's relaxation moved far from the starting structure.", "The crystal's strongest bonds, judged by their lengths, formed chains before its relaxation, and now form a three-dimensional network."]}, "run_times": {"this_property": ["HSE06 single point with band energies (44 atoms, 45 k-points, bands at 7 k-points): 55 s on 32 vCPUs (AMD EPYC).", "r²SCAN single point (44 atoms, 24 k-points): 20 s on 4 vCPUs (AMD EPYC).", "r²SCAN single point (44 atoms, 60 k-points): 15 s on 16 vCPUs (AMD EPYC).", "r²SCAN single point with band energies, 2 runs (44 atoms, 24 k-points): 10 s (bands at 4 k-points) and 18 s (bands at 42 k-points) on 16 vCPUs (AMD EPYC).", "r²SCAN+SOC single point with band energies (44 atoms, 24 k-points, with a search for the band edges over many further k-points): 34 s on 16 vCPUs (AMD EPYC).", "Together these used 51 vCPU-minutes.", "Of these, the runs added for a study of the band edges with spin–orbit coupling (methods run: r²SCAN, r²SCAN+SOC) used 22 vCPU-minutes.", "A calculation may also rest on runs that weren't added for it."]}}